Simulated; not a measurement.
{"formula": "Sr6Mg23", "space_group": "Fm-3m", "property": "Bader charges", "method": {"name": "r²SCAN, with Bader's analysis of the density", "program": "our DFT code", "known_error": "In our tests on over 100 crystals, our DFT code's and VASP's mean charges of an element differed by 0.01 e in the median, and by about 0.3 e at most, in perchlorates, where our DFT code's match a calculation with all the electrons."}, "notes": ["Sites are numbered by element in the order of the structure's list, and are given only where an element's atoms differ by 0.05 e or more.", "A Bader charge is not an oxidation state: in a salt it's usually smaller, and in an alloy it also counts how the atoms share the space.", "Our own script averages the atoms' charges, and gives any maximum of the density on a bond between two like atoms of a non-metal or metalloid to those atoms.", "Electrons between the atoms, as in an electride, count as an atom's unless the density has a maximum there."], "caution": "The crystal's structure or ground state is in some doubt; see the notes after the results.", "values": {"mean_charges_e": {"Sr": 1.19, "Mg": -0.25}, "charges_of_unlike_sites_e": {"Mg1": 0.04, "Mg2": -0.91, "Mg3": 0.09, "Mg4": -0.14}, "mean_basin_volumes_Å3": {"Sr": 25.6, "Mg": 28.5}, "electrons_outside_the_atoms_per_formula_unit": 1.27}, "structure": {"cell": {"a": 14.894}, "sites": [["Sr", "24e", 0.2925, 0, 0], ["Mg", "4a", 0, 0, 0], ["Mg", "24d", 0, 0.25, 0.25], ["Mg", "32f", 0.1223, 0.1223, 0.1223], ["Mg", "32f", 0.3248, 0.3248, 0.3248]], "relaxed_in": "r²SCAN", "starting_structure": "a measured one from the Crystallography Open Database"}, "ground_state": {"method": "r²SCAN", "program": "our DFT code", "energy_above_hull_meV_per_atom": 0, "magnetic_order": "none"}, "notes_on_the_results": {"notes": ["The density has maxima away from the nuclei, whose 1.27 electrons per formula unit belong to no atom.", "The remaining notes are on the crystal's structure and ground state.", "The crystal's relaxation moved far from the starting structure."]}, "run_times": {"this_property": ["Our DFT code, r²SCAN single point with Bader charges (29 atoms, 5×5×5 k-mesh): 12 s on 16 vCPUs (AMD EPYC)."]}}